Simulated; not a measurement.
{"formula": "W2NiIr", "space_group": "Pmm2", "property": "optical response and colour of a metal", "method": {"name": "r²SCAN", "program": "dft", "known_error": "In our tests on 21 metals, its reflectance near 633 nm missed the measured one by 4 percentage points in the median, but by 19 to 28 in copper, TiN and AuAl₂, and in an earlier test by 38 in VN."}, "notes": ["The spectrum is that of independent particles, without local fields or spin–orbit coupling. The free electrons' damping isn't calculated, but taken as 0.1 eV. The transitions between bands are smeared by 0.1 eV, and their lifetimes, which would smooth peaks and dips, are left out.", "A reflectance is a flat surface's at normal incidence, and the colour is that of its mirror reflection in daylight. They and ε are means over polarisations. The film is free-standing and has that mean ε, and the sunlight is AM1.5G. The sphere is far smaller than the wavelength, and a value for a range is a mean over photon energy. The dip is the lowest clear local minimum from 390 to 750 nm, and its place is only rough.", "The lowest plasmon is taken as the first energy at which ε₁ rises through zero with an ε₂ under 2, or under 5 if that zero is sharp. The strongest peak of energy loss can lie far higher. Over 8 eV ε₁ often grazes zero, so the plasmon can be many eV wide, and another zero could have counted. Its energy hasn't been tested against measurement."], "values": {"unscreened_plasma_energy_of_free_electrons_eV": 5.32, "least_unscreened_plasma_energy_over_polarisations_eV": 4.11, "polarisation_of_plasmon_and_onset": "along a", "lowest_plasmon_eV": 15.17, "interband_onset_eV": null, "reflectance_percent": {"450 nm": 53, "550 nm": 54, "633 nm": 54, "650 nm": 55}, "permittivity_at_633_nm": {"ε1": 4.7, "ε2": 23}, "dip_in_reflectance": {"wavelength_nm": 490, "reflectance_percent": 53}, "interband_ε2": {"0.5 eV": 63, "0.75 eV": 59, "1 eV": 44, "1.25 eV": 36, "1.5 eV": 25, "2 eV": 22, "3 eV": 26, "5 eV": 16}, "colour_CIELAB": {"L*": 78, "a*": 0, "b*": 1, "C*": 1}, "sunlight_absorbed_by_an_opaque_piece_percent": 40, "daylight_through_a_10_nm_film_percent": 18, "width_of_hyperbolic_range_eV": 0.0, "absorption_of_a_small_sphere_in_water_um2_per_um3": {"400 to 700 nm": 9.0, "700 to 1350 nm": 4.4}, "mean_interband_ε2_from_800_to_2500_nm": 45}, "structure": {"cell": {"a": 2.726, "b": 4.348, "c": 4.755}, "sites": [["W", "1a", 0, 0, 0], ["W", "1b", 0, 0.5, 0.3462], ["Ni", "1c", 0.5, 0, 0.4918], ["Ir", "1d", 0.5, 0.5, 0.8279]], "relaxed_in": "r²SCAN", "starting_structure": "a calculated one from the Alexandria database"}, "ground_state": {"method": "r²SCAN", "program": "dft", "energy_above_hull_meV_per_atom": 80, "magnetic_order": "none"}, "notes_on_the_results": {"notes": ["The free electrons' plasma energy is 5.32 eV (6.6 along a, 5.0 along b and 4.1 along c). The plasmon is given for light polarised along a, where the crystal conducts best. That polarisation's ε₁ first rises through zero at 1.55 eV, but with an ε₂ of 28 that is too damped to count as a plasmon. The lowest zero that is sharp, or has little loss, is the plasmon at 15.17 eV.", "For light polarised along a, the ε₂ of the transitions between bands is already over 1 at 0.3 eV, the lowest energy that is looked at, so no onset is given. A clear window, in which it stays under 1 just above the plasmon, is looked for only where the plasmon lies under 5 eV.", "At 633 nm, by axis, ε is −2.8 + 27i along a, 0.64 + 25i along b and 16 + 17i along c. Depending on the polarisation, it reflects 60% along a, 57% along b and 46% along c, a contrast of 14 points.", "The absorption of a small sphere of it in water has no strong, clear peak between 0.5 and 5 eV, but rises to 33 μm² per μm³ by 5 eV. The sphere's plasmon needs ε₁ near −3.5 and a small ε₂.", "From 1.76 eV to 2.26 eV, ε₁ is negative for one polarisation and positive for another, and that is the widest of several such stretches. But to count as hyperbolic it has to be larger in size than ε₂ in both, and no such range is 0.05 eV wide. Within that stretch it comes nearest at 1.88 eV, where ε is −4.1 + 30i along a, −0.36 + 27i along b and 14 + 16i along c."]}, "run_times": {"this_property": ["r²SCAN single point with independent-particle optics (4 atoms, 1,040 k-points, 520-point k-mesh for the optics, 72 bands, k·p interpolation between the k-points): 63 s on 4 vCPUs (AMD EPYC)."]}}